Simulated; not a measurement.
{"formula": "YGaS3", "space_group": "Ama2", "property": "point defect", "of": {"defect": "Si on Ga's site"}, "method": {"name": "r²SCAN+rVV10 supercell at one k-point, searched from several starting structures in PBEsol, corrected for its size, and set against HSE06's band edges", "program": "VASP 6.6.1, with our DFT code for the band edges and the permittivity, and pydefect 0.10.1 for the correction"}, "notes": ["Charges from +1 to −1 were calculated, in a supercell of 50 atoms whose images lie 10.0 Å apart. There, at one mean-value k-point, away from Γ, VASP relaxed eleven defect structures with PBEsol, and then, with r²SCAN+rVV10, the best at each charge that the defect held. A relaxation stops, often at its first step in the second functional, once it is predicted to gain under 4 meV more in the first or 8 meV in the second, and that gain is counted. One that runs out of steps may have up to 50 meV left. The size correction (after Kumagai and Oba) uses a static permittivity of 5.8 to 11.4 by axis.", "The remaining notes are on the crystal's structure and ground state.", "The gap in r²SCAN+rVV10 is typically 20 to 30% too narrow, by our tests."], "caution": "Some of these results are doubtful; see the notes after them.", "structure": {"cell": {"a": 3.861, "b": 20.722, "c": 6.328}, "sites": [["Y", "4b", 0.25, 0.1698, 0], ["Ga", "4b", 0.25, 0.3834, 0.0646], ["S", "4b", 0.25, 0.0713, 0.7063], ["S", "4b", 0.25, 0.2822, 0.2301], ["S", "4b", 0.25, 0.39, 0.7133]], "relaxed_in": "r²SCAN+rVV10", "starting_structure": "a calculated one from the Alexandria database"}, "values": {"host_band_gap_eV": 2.85, "stable_charges": [1, 0], "further_charges_may_be_stable": true, "transition_levels": [{"charges": "+1/0", "above_valence_band_eV": null, "below_conduction_band_eV": null}], "formation_energy_with_fermi_level_at_valence_band_top_eV": {"+1": -1.41, "0": null, "-1": 4.04}, "formation_energy_with_fermi_level_in_mid_gap_eV": 0.01, "growth_for_these_energies": {"favours_the_defect": "most", "chemical_potentials_from_elements_at_0_K_eV": {"Si": -0.33, "Ga": -0.57}, "in_equilibrium_with": ["the phases into which the crystal would decompose, in its place", "solid Ga₂S₃ from the Materials Project", "solid Y₃GaS₆ from the Materials Project", "solid GaS from the Materials Project", "solid Y₄Si₃S₁₂ (structure by analogy)"]}, "unpaired_electrons": {"+1": 0, "0": 1}}, "ground_state": {"method": "r²SCAN+rVV10", "program": "our DFT code", "energy_above_hull_meV_per_atom": 63, "magnetic_order": "none"}, "notes_on_the_results": {"notes": ["Aligned by the mean electrostatic potential, HSE06's valence-band top lies 0.38 eV below r²SCAN+rVV10's, and its conduction-band bottom 0.24 eV above r²SCAN+rVV10's, whose gap is 2.22 eV with the supercell's settings. Unless it is said below, a deep level stays put while those edges move, so its depth changes by that edge's shift.", "It isn't known whether the defect can turn negative.", "At a charge of +1, it has 4 S at 2.09 to 2.17 Å, where Ga had 4 S at 2.23 to 2.34 Å. At a charge of 0 the defect has the localised electron. 30% of its orbital is on one Ga, with 14% in all on two S nearby. The Ga's 4 bonds to S, of 2.22 to 2.43 Å, lengthen by between 0.06 and 0.16 Å. The Ga moves 0.27 Å relative to those neighbours.", "At a charge of −1 it or the atoms near it can rearrange, but the best such structure that was found misses being stable by 0.21 eV where it comes nearest: it has 3 S at 2.24 to 2.33 Å, where Ga had 4 S at 2.23 to 2.34 Å (of which 1 S is now 3.00 Å away), and lies 0.8 Å off the site, and one S atom has moved 1.0 Å away from the defect's site.", "These energies put the crystal 63 meV per atom above its competing phases of other formulas, so it is taken as level with them, which narrows the chemical potentials' range or fixes them.", "The following capture's numbers are only for information, and aren't settled, since the energy of one of its two charges isn't. At a charge of 0 the defect can capture a hole from the valence-band top, which frees 2.39 eV. The atoms then move, by 4.3 amu^½ Å in mass-weighted distance, and give 0.57 eV to phonons, so the emission peaks at 1.82 eV. Of that relaxation, 0.15 eV is the correction for the cell's size, mostly for the ions' polarisation beyond it. The motion and its forces are only those within the cell. By the forces that set off that motion, the phonons' mean energy is 32 meV, and so the Huang–Rhys factor is 18. That makes the band 0.32 eV wide at half its height in the cold, and 0.43 eV at 300 K. The two states' parabolas cross 1.4 eV up, which is the classical barrier to capture without light. Any error in HSE06's gap passes into these energies.", "At a charge of −1 the extra electrons spread widely from each of the search's usual starting structures that settled in PBEsol, whose conduction band lies too low. So four distorted starting structures were relaxed again at a k-point where that band lies 0.45 eV higher. The lowest structure that kept those electrons localised was relaxed in r²SCAN+rVV10 at the usual k-point, and kept them there too.", "At a charge of 0 the electron is loosely trapped. In our tests such ones came out up to 1.1 eV deeper than in HSE06, so that charge's energy and levels aren't settled.", "These numbers aren't settled, and are only for information. With the Fermi level at the valence-band top, the formation energy came out at 0.98 eV at a charge of 0. A localised carrier's energy is from an orbital of the distorted cell without it, and moves with its band edge from r²SCAN to HSE06. Counted from the valence-band top, the runs put the level (+1/0) at 2.39 eV.", "With the Fermi level less than 1.41 eV above the valence-band top its energy is below zero, so it would form until it had pushed the Fermi level back. No growth is in equilibrium with so unstable a crystal. Its own atoms' chemical potentials are on average 0.06 eV higher than those that are used, and one element's may be many times that, which would shift the formation energies, but not the levels.", "Only the nearest neighbours are listed, so longer bonds may be left out. HSE06 often makes so wide a gap too narrow, by a few tenths of an eV or, in the widest, by over 2 eV, so levels may lie further from one edge or both than is given, and one just inside the true gap may be missed. The edges' error also passes into the formation energies of charged states, and of those with a shallow or localised carrier."], "on_the_method": {"known_error": "Twenty donors' levels were 0.15 eV from measured ones on average, but the seven deeper than 0.1 eV were 0.4 off and the worst 1.4; formation energies were 0.5 eV off for Schottky and Frenkel pairs, nearly all in halides, and a like calculation of neutral oxygen vacancies was 0.8 eV off."}}, "run_times": {"this_property": ["Our DFT code, r²SCAN single point, 2 runs (10 atoms): 8 s (36 k-points) and 15 s (144 k-points) on 4 vCPUs (AMD EPYC).", "Our DFT code, r²SCAN single point with band energies, 2 runs (10 atoms, 36 k-points): 12 s (bands at 9 k-points) and 25 s (bands at 61 k-points) on 4 vCPUs (AMD EPYC).", "Our DFT code, HSE06 single point with band energies (10 atoms, 36 k-points, bands at 1 k-point): 29 s on 16 vCPUs (AMD EPYC).", "Our DFT code, r²SCAN single point with band energies (10 atoms, 72 k-points, bands at 4 k-points): 17 s on 4 vCPUs (Intel Xeon).", "Our DFT code, r²SCAN DFPT Γ-point phonons, permittivity and Born charges with their ground state (10 atoms, 60 k-points, further k-points of its own for the field's response): 22 s on 16 vCPUs (AMD EPYC).", "pydefect, finite-size charge corrections, 17 runs: 1 to 3 s each on 4 vCPUs, summing to 36 s.", "Its runs, timed or not, include those on the perfect crystal, and any on an element, but not those behind its hull of competing phases."]}}